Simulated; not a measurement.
{"formula": "SrLa4Sb5", "space_group": "Immm", "property": "optical response and colour of a metal", "method": {"name": "r²SCAN+rVV10", "program": "dft", "known_error": "In our tests on 21 metals, its reflectance near 633 nm missed the measured one by 4 percentage points in the median, but by 19 to 28 in copper, TiN and AuAl₂, and in an earlier test by 38 in VN."}, "notes": ["The spectrum is that of independent particles, without local fields or spin–orbit coupling. The free electrons' damping isn't calculated, but taken as 0.1 eV. The transitions between bands are smeared by 0.1 eV, and their lifetimes, which would smooth peaks and dips, are left out.", "A reflectance is a flat surface's at normal incidence, and the colour is that of its mirror reflection in daylight. They and ε are means over polarisations. The film is free-standing and has that mean ε, and the sunlight is AM1.5G. The sphere is far smaller than the wavelength, and a value for a range is a mean over photon energy. The dip is the lowest clear local minimum from 390 to 750 nm, and its place is only rough.", "r²SCAN+rVV10 misplaces the f levels of La, so the transitions from or to them are unreliable.", "The lowest plasmon is taken as the first energy at which ε₁ rises through zero with an ε₂ under 2, or under 5 if that zero is sharp. The strongest peak of energy loss can lie far higher. Over 8 eV ε₁ often grazes zero, so the plasmon can be many eV wide, and another zero could have counted. Its energy hasn't been tested against measurement."], "values": {"unscreened_plasma_energy_of_free_electrons_eV": 2.2, "least_unscreened_plasma_energy_over_polarisations_eV": 1.83, "polarisation_of_plasmon_and_onset": "along b", "lowest_plasmon_eV": 9.55, "interband_onset_eV": null, "reflectance_percent": {"450 nm": 34, "550 nm": 29, "633 nm": 30, "650 nm": 30}, "permittivity_at_633_nm": {"ε1": 5.7, "ε2": 7.2}, "dip_in_reflectance": {"wavelength_nm": 530, "reflectance_percent": 29}, "interband_ε2": {"0.5 eV": 17, "0.75 eV": 10, "1 eV": 10, "1.25 eV": 9.7, "1.5 eV": 8.5, "2 eV": 7.1, "3 eV": 9.7, "5 eV": 8.9}, "colour_CIELAB": {"L*": 61, "a*": 4, "b*": -6, "C*": 7}, "sunlight_absorbed_by_an_opaque_piece_percent": 65, "daylight_through_a_10_nm_film_percent": 50, "width_of_hyperbolic_range_eV": 0.0, "absorption_of_a_small_sphere_in_water_um2_per_um3": {"400 to 700 nm": 12, "700 to 1350 nm": 8.6}, "mean_interband_ε2_from_800_to_2500_nm": 10}, "structure": {"cell": {"a": 4.633, "b": 6.554, "c": 23.239}, "sites": [["Sr", "2a", 0, 0, 0], ["La", "4i", 0, 0, 0.2006], ["La", "4i", 0, 0, 0.4013], ["Sb", "2d", 0.5, 0, 0.5], ["Sb", "4j", 0.5, 0, 0.1049], ["Sb", "4j", 0.5, 0, 0.3011]], "relaxed_in": "r²SCAN+rVV10", "starting_structure": "a calculated one from the Alexandria database"}, "ground_state": {"method": "r²SCAN+rVV10", "program": "dft", "energy_above_hull_meV_per_atom": 52, "magnetic_order": "none"}, "notes_on_the_results": {"notes": ["The free electrons' plasma energy is 2.20 eV (2.3 along a, 2.4 along b and 1.8 along c). The plasmon is given for light polarised along b, where the crystal conducts best. That polarisation's ε₁ first rises through zero at 0.65 eV, but with an ε₂ of 8.5 that is too damped to count as a plasmon. The lowest zero that is sharp, or has little loss, is the plasmon at 9.55 eV.", "Up to 8 eV, the mean ε₂ of the transitions between bands has local peaks of 9.9 at 3.8 eV and 9.3 at 4.8 eV. For light polarised along b, the ε₂ of the transitions between bands is already over 1 at 0.3 eV, the lowest energy that is looked at, so no onset is given. A clear window, in which it stays under 1 just above the plasmon, is looked for only where the plasmon lies under 5 eV.", "At 633 nm, depending on the polarisation, it reflects 32% along a, 29% along b and 29% along c, a contrast of 3 points.", "Between 0.5 and 5 eV, a small sphere of it in water absorbs with its most prominent peak at 4.16 eV, where its cross-section for each volume is 43 μm² per μm³ and ε is 0.88 + 7.5i for the polarisation that absorbs most. The sphere's plasmon needs ε₁ near −3.5 and a small ε₂.", "From 6.05 eV to 6.28 eV, ε₁ is negative for one polarisation and positive for another, and that is the widest of several such stretches. But to count as hyperbolic it has to be larger in size than ε₂ in both, and no such range is 0.05 eV wide. Within that stretch it comes nearest at 6.20 eV, where ε is −2.1 + 6.3i along a, 0.31 + 6.2i along b and −1.7 + 7.3i along c.", "The remaining notes are on the crystal's structure and ground state.", "Spin–orbit coupling takes the ground state's density of states at the Fermi level from 0.50 to 0.38 per eV per atom."]}, "run_times": {"this_property": ["r²SCAN+rVV10 single point with independent-particle optics (10 atoms, 240 k-points, 120-point k-mesh for the optics, 212 bands, k·p interpolation between the k-points): 64 s on 16 vCPUs (AMD EPYC)."]}}